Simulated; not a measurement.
{"formula": "Pd5GaSe", "space_group": "P4/mmm", "property": "orbital make-up of the electronic states", "method": {"name": "r²SCAN, with Löwdin's projections of the states", "program": "our DFT code", "known_error": "In our tests on 61 crystals, our DFT code and VASP agreed within 0.05 eV on a centre and 1 point on a share nine times in ten, but another choice of orbitals often changes a share by 10 to 60% of itself, and typically moves a centre by 0.1 eV, or by 0.3 for an early metal's d and 0.7 for a metal's p."}, "notes": ["Our DFT code projects the states on free atoms' orbitals, made orthogonal by Löwdin's method, and our own script averages over energy, so counts and shares are approximate.", "A shell's centre is the mean energy of the middle 80% of its filled states, over all its element's atoms, and its marks are the means around their 10% and 90% points. Its count includes its share of the bonds, so a formally empty shell has one too.", "Energies are from the Fermi level, and states are counted down to −12 eV, or −17 for Ga 4s, Ga 4p and Se 4p. A shell may have gaps between its marks, so its centre is a mean and needn't be a level. Weight in a distant band can pull a mark far out, and the centre too.", "Densities of states are of both spins, and are converged to about 5%, except beside narrow peaks and in dips. Those at the Fermi level are averaged over about 0.1 eV, so beside a steep edge they take in its tail.", "The rest of the states lies in shells that aren't named, such as most elements' outer s, or in no orbital, as between the atoms. Most metals' empty p shells aren't projected on, so their neighbours' counts and shares take in part of that weight.", "These states are calculated without spin–orbit coupling, which would split Se 4p."], "values": {"filled_shells": {"Pd 4d": {"electrons_per_atom": 9.3, "centre_eV": -3.17, "lower_mark_eV": -5.3, "upper_mark_eV": -1.4}, "Ga 4s": {"electrons_per_atom": 1.2, "centre_eV": -7.12, "lower_mark_eV": -8.7, "upper_mark_eV": -1.4}, "Ga 4p": {"electrons_per_atom": 2.0, "centre_eV": -4.25, "lower_mark_eV": -6.1, "upper_mark_eV": -1.6}, "Se 4p": {"electrons_per_atom": 4.3, "centre_eV": -5.49, "lower_mark_eV": -7.1, "upper_mark_eV": -1.2}}, "states_at_the_fermi_level_per_eV_per_atom": 0.54, "mean_states_per_eV_per_atom_in_ranges_from_the_fermi_level": {"−1.5 to 0 eV": 0.59, "−0.3 to 0 eV": 0.32, "0 to 0.3 eV": 0.58, "0 to 1.5 eV": 0.42}, "shares_at_the_fermi_level_percent": {"Pd 4d": 60, "Se 4p": 18, "Ga 4p": 8, "Ga 4s": 1, "the rest": 13}, "states_at_the_fermi_level_per_eV_per_atom_of_its_element": {"Pd 4d": 0.45, "Ga 4s": 0.041, "Ga 4p": 0.31, "Se 4p": 0.66}}, "structure": {"cell": {"a": 3.994, "c": 6.945}, "sites": [["Pd", "1a", 0, 0, 0], ["Pd", "4i", 0, 0.5, 0.2666], ["Ga", "1c", 0.5, 0.5, 0], ["Se", "1b", 0, 0, 0.5]], "relaxed_in": "r²SCAN", "starting_structure": "a calculated one from the Alexandria database"}, "ground_state": {"method": "r²SCAN", "program": "our DFT code", "energy_above_hull_meV_per_atom": 23, "magnetic_order": "none"}, "notes_on_the_results": {"notes": ["Within 1.5 eV of the Fermi level the density of states, per eV and atom and averaged over about 0.1 eV, is highest (1.23) at −1.35 eV. Within 1.5 eV of the Fermi level it is lowest (0.16) at −0.50 eV."]}, "run_times": {"this_property": ["Our DFT code, r²SCAN single point with density of states (7 atoms, 405 k-points, 2,890-point k-mesh for the density of states): 38 s on 4 vCPUs (AMD EPYC)."]}}